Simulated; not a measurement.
{"formula": "BaGe2O5", "space_group": "Cmce", "property": "point defect", "of": {"defect": "interstitial O"}, "method": {"name": "HSE06 supercell at one k-point, with the atoms held where r²SCAN left them after a search in PBEsol, and corrected for its size", "program": "VASP 6.6.1, with our DFT code for the band gap and the permittivities, and pydefect 0.10.1 for the correction", "known_error": "This sort of defect wasn't checked systematically, but donors' levels deeper than 0.1 eV were 0.3 eV from measured ones on average, and anion vacancies' 0.5 eV."}, "notes": ["Charges from 0 to −2 were calculated, in a supercell of 96 atoms whose images lie 9.7 Å apart. There, at one mean-value k-point, away from Γ, VASP relaxed ten defect structures with PBEsol, and then, with r²SCAN, the best at each charge that the defect held. A relaxation stops, often at its first step in the second functional, once it is predicted to gain under 4 meV more in the first or 8 meV in the second, and that gain is counted. One that runs out of steps may have up to 50 meV left. The size correction (after Kumagai and Oba) uses a static permittivity of 11.1 to 14.9 by axis.", "Only its likeliest places were calculated, so a lower one may have been missed. Only the nearest neighbours are listed, so longer bonds may be left out.", "The remaining notes are on the crystal's structure and ground state.", "The measured crystal that matches it was made under high pressure, and may be only metastable at normal pressure.", "The gap in r²SCAN is typically 20 to 30% too narrow, by our tests."], "caution": "Some of these results are doubtful; see the notes after them.", "values": {"host_band_gap_eV": 3.91, "stable_charges": [0, -2], "further_charges_may_be_stable": true, "transition_levels": [{"charges": "0/-2", "above_valence_band_eV": 2.32, "below_conduction_band_eV": 1.59}]}, "structure": {"cell": {"a": 5.546, "b": 9.874, "c": 14.359}, "sites": [["Ba", "8f", 0, 0.1629, 0.0806], ["Ge", "8f", 0, -0.0041, 0.359], ["Ge", "8f", 0, 0.1721, 0.8176], ["O", "8e", 0.25, 0.2536, 0.25], ["O", "8f", 0, -0.0055, 0.2386], ["O", "8f", 0, 0.1676, 0.3989], ["O", "16g", 0.2437, 0.0903, 0.9063]], "relaxed_in": "r²SCAN", "starting_structure": "a measured one from the Crystallography Open Database"}, "ground_state": {"method": "r²SCAN", "program": "our DFT code", "energy_above_hull_meV_per_atom": 29, "magnetic_order": "none"}, "notes_on_the_results": {"notes": ["VASP then ran HSE06 on three of the defect's structures and on the perfect cell, with the atoms held. Those are the states that were stable in r²SCAN or might become so, and the hybrid hasn't tested any other charge. The valence-band top is the perfect cell's highest level, moved by r²SCAN's step from its k-point to the true top, and the gap of 3.9 eV is HSE06's by our DFT code.", "As the Fermi level rises through the gap, the defect's charge goes from 0 to −2. (0/−2) lies 2.32 eV above the valence-band top and 1.59 eV below the conduction-band bottom. It takes more than one electron at once (negative U), and there the charge −1 lies 0.31 eV higher. No positive state was found to be stable in the gap.", "Counting from the valence-band top, the study from r²SCAN's energies, in the same gap, has (0/−2) at 2.18 eV.", "At a charge of −2, it has 2 Ge at 1.78 Å. At a charge of 0, it has 1 O at 1.44 Å, and one O atom has moved 0.7 Å away from it.", "At a charge of 0, HSE06 leaves a force of 1.3 eV/Å, net of any in the perfect cell, on an atom, so that state might gain up to some tenths of an eV by relaxing.", "No run was made at a positive charge, since the search stops where PBEsol shows no level of the defect's own for more holes, so such a state isn't ruled out.", "HSE06 often makes so wide a gap too narrow, by a few tenths of an eV or, in the widest, by over 2 eV, so levels may lie further from one edge or both than is given, and one just inside the true gap may be missed."]}, "run_times": {"this_property": ["Our DFT code, r²SCAN single point (32 atoms, 32 k-points): 18 s on 4 vCPUs (AMD EPYC).", "Our DFT code, HSE06 single point (32 atoms, 32 k-points): 2.7 min on 16 vCPUs (AMD EPYC).", "Our DFT code, r²SCAN single point with band energies (32 atoms, 54 k-points, bands at 4 k-points): 33 s on 4 vCPUs (AMD EPYC).", "Our DFT code, r²SCAN DFPT Γ-point phonons, permittivity and Born charges with their ground state (32 atoms, 50 k-points, further k-points of its own for the field's response): 3.4 min on 16 vCPUs (AMD EPYC).", "pydefect, finite-size charge corrections, 8 runs: 2 s each on 4 vCPUs (AMD EPYC), summing to 16 s.", "Its runs, timed or not, include those on the perfect crystal, and the semilocal search for the defect's structures."]}}